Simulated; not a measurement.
{"formula": "MnCuZnGa", "space_group": "Pmmm", "property": "magnetocrystalline anisotropy and orbital moments", "method": {"name": "r²SCAN with spin–orbit coupling, in the projected form, by second variation, summed by tetrahedra", "program": "dft", "known_error": "On 20 ferromagnetic metals in our tests, given their measured structures and orders, it had the measured easy direction for 16 and the anisotropy constant within a factor of two for 10, but another order can reverse its sign. r²SCAN has no unique form for spins that can tilt. On 60 random magnets with small cells, in the DFT code but with smearing, older PAW data and coarser k-meshes, the spin–orbit part in its multicollinear form, which we trust less, differed from the projected form's by a median of 21%, and had the other sign for 6. In the projected form, second variation came within 10% of self-consistent runs for 56 of the 58 of those that had both."}, "notes": ["The anisotropy is for 0 K, and includes the dipolar energy. We haven't tested the orbital moments against measurements.", "The remaining notes are on the crystal's structure and ground state.", "r²SCAN can give a metal moments that are too large, or that the real one lacks, and can choose the wrong order."], "values": {"anisotropy_constant_MJ_per_m3": 0.51, "anisotropy_energy_meV_per_magnetic_atom": 0.17, "easy_axis": "c", "hard_axis": "b", "direction_is_clear_of_the_k_point_error": true, "orbital_moments_μB": {"spins along c": {"Mn": 0.01}, "spins along a": {"Mn": 0.005}}}, "structure": {"cell": {"a": 3.697, "b": 3.756, "c": 3.865}, "sites": [["Mn", "1a", 0, 0, 0], ["Cu", "1g", 0, 0.5, 0.5], ["Zn", "1d", 0.5, 0, 0.5], ["Ga", "1f", 0.5, 0.5, 0]], "relaxed_in": "r²SCAN", "starting_structure": "a calculated one from the Alexandria database"}, "ground_state": {"method": "r²SCAN", "program": "dft", "energy_above_hull_meV_per_atom": 32, "magnetic_order": "antiferromagnetic"}, "notes_on_the_results": {"notes": ["In the calculated order, spins are opposed in all of the Mn–Mn pairs at 3.70 Å and in all at 3.76 Å. The real crystal's pattern can be another.", "Spin–orbit coupling is added to the collinear state by second variation. In r²SCAN the spin moments within atomic spheres are Mn ±3.50 μB.", "The easiest direction is c. Spins along a cost 0.170 meV per magnetic atom more, and along b, the hardest, 0.237. The barrier between the first two is K = 0.51 MJ/m³.", "In meV per magnetic atom, the energy along a less that along c is made of +0.124 from spin–orbit coupling in second variation with smearing, +0.000 from removing the smearing and +0.046 from the dipolar fields between the atoms (without a sample's shape). Half the change in each element's spin–orbit energy is Mn +0.112, Cu −0.002, Zn +0.004, Ga +0.010. That splits what two elements cause together equally between them, and would add up to the first part if second order were exact.", "Orbital moments are means over a site's atoms, projected on orthogonalised (Löwdin) atomic orbitals, in second variation, and positive where parallel to the atom's spin.", "The dipolar part is summed over the spin density of the run without spin–orbit coupling. It leaves out each atom's field on itself, taking an atom to be all the points that lie nearest to it.", "In its projected form, r²SCAN sees the spin density only along the direction that is being tested, so a tilt of the spins away from that direction has no exchange field.", "The finest k-mesh has 3,456 points. The directions' energies are summed on it by tetrahedra, which have no smearing but converge more slowly with the k-mesh. The density, the spin and orbital moments and the elements' shares have a Gaussian smearing of 0.1 eV. The PAW data and the cutoff, of 528 eV, are the defaults of the DFT code."]}, "run_times": {"this_property": ["r²SCAN single point (8 atoms, 432 k-points, spin-polarised): 20 s on 4 vCPUs (Intel Xeon).", "NumPy and SciPy, dipolar sum over the spin density: 4 s on 4 vCPUs (Intel Xeon).", "r²SCAN single point with force-theorem magnetic anisotropy, continued from the converged state (8 atoms, 432 k-points, 3,456-point k-mesh for the non-self-consistent bands, spin-polarised): 3.6 min on 4 vCPUs (Intel Xeon).", "Together these used 16 vCPU-minutes."]}}